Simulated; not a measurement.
{"material": "amorphous SiO₂/largely crystalline HfO₂ with an oxide layer of 75% Pb and 25% Sr", "family": "dipole layers between amorphous silica and largely crystalline hafnia", "design": {"dopant": "Pb", "codopant": "Sr", "share": 25}, "added_cations_1e14_per_cm2": {"Pb": 5.44, "Sr": 1.81}, "method": "Learned potentials made this structure. NEP89 quenched the two films, and PET-MAD relaxed them, and then, with every mass set to 25 u, melted the middle of the stack at 5000 K, held it at 3200 K for 4.5 ps, cooled it to 1400 K in 9 ps and then to 100 K, and relaxed it. r²SCAN at 500 eV (PAW, Γ point, dipole correction) then relaxed it for up to 12 steps, towards 0.12 eV/Å. Atoms tagged 0 stayed where the potentials put them, and those tagged 2 moved as one body. The undoped stacks' and crystalline oxides' values were calculated beforehand in the DFT code, with the same PAW files. A threshold shift is the vacuum step of a blank, which is the same stack with a layer of HfO₂, less this stack's.", "check_against_measurements": "This method missed its check: for six elements, differences between mean shifts were 0.32 V off, where 0.25 was allowed and predicting no change gives 0.44. That supports a large change's direction, and not its size. The other quantities are unchecked. No measured shift was compared for Pb. Measured with Sr alone, in other stacks: the most negative of five caps of unknown dose (Kirsch et al., Applied Physics Letters, 2008), whose shifts were 0.25 to 0.6 V in size (Sivasubramani et al., VLSI Symposium 2007).", "limits": "There is no silicon channel, gate metal or fixed charge, and the layer was put at the interface by hand. The potentials have no explicit long-range electrostatics. PET-MAD's energies favour large dipoles more than r²SCAN's do, so it probably exaggerates differences between layers. The slab's free faces can set its gap. The melt's height is fixed by an assumed volume for each oxide, which the added thickness mostly repeats.", "note": "This is one small glass. Its step scatters from glass to glass by 0.6 to 1.2 V, depending on the layer, so only the mean of many is a prediction. A state's shares are as the DFT code divides it among the atoms, and another division would give other shares.", "zero_of_the_shifts": "The blank only adds HfO₂ to HfO₂, which should shift nothing, yet its vacuum step lies 0.26 ± 0.05 V from that of the stack with no layer, for an unknown cause. So the zero of these shifts is unsure by about that much, and those from the blank were mostly more negative than the measured ones.", "threshold_shift_of_all_cells_V": {"mean": -1.01, "standard_error": 0.082, "cells": 128, "mean_from_the_stack_with_no_layer": -0.745}, "r2SCAN": {"vacuum_step_hafnia_less_silica_eV": 0.839, "slab_gap_eV": 3.106, "highest_filled_state_shares": {"O": 0.96, "Si": 0.0, "Hf": 0.04, "Pb": 0.0, "Sr": 0.0}, "lowest_empty_state_shares": {"O": 0.48, "Si": 0.06, "Hf": 0.0, "Pb": 0.45, "Sr": 0.0}, "threshold_shift_V": -1.855, "largest_force_left_eV_per_angstrom": 0.104, "dopants": {"Pb": {"effective_coordination_number": 3.57, "oxygen_bond_angstrom": 2.351, "share_of_its_oxygens_on_Si": 0.52, "share_of_its_oxygens_on_Hf": 0.52}, "Sr": {"effective_coordination_number": 5.42, "oxygen_bond_angstrom": 2.549, "share_of_its_oxygens_on_Si": 0.64, "share_of_its_oxygens_on_Hf": 0.36}}, "Si_O_Si_bridges": 43, "oxygens_on_one_Si": 10, "O_O_bonds": 0}, "structure_from_the_learned_potentials": {"cell_angstrom": [10.5, 10.5, 30.0], "elements": "O Si O O O Si Si Si Si O O Si O O O O Si O O O O O O Si O Si O O O O O Si O O O O Si O O Si O O Si O Si Si O O O Si Si Si Si O Si Si O Si O O O Si Si O O O O O O O O O O Hf O O O Hf Hf Hf O O O Hf O O O O Hf Hf Hf Hf O Hf Hf O O O O O Hf Hf O O O Hf Hf Hf O O O O O O O Hf O O O O O O O Hf O O Hf Hf Hf O O Hf O O O O Hf O O O O O O Hf Pb Pb O Sr O O Pb Pb O O Sr Pb Pb O O O", "tags": "1001110111111100000110001101011101111010101110000101000111010000011100012222111221212111111121221122212122212222111211122112121221112211221122121111111111111111", "positions_angstrom": [[3.919, 1.654, 11.982], [4.524, 10.298, 6.086], [1.972, 4.996, 6.632], [3.424, 10.439, 10.21], [1.925, 5.535, 11.472], [5.224, 2.56, 11.72], [3.104, 3.962, 7.203], [1.182, 6.6, 14.808], [4.864, 7.566, 10.758], [0.769, 7.94, 10.872], [10.204, 7.146, 15.198], [1.91, 7.096, 11.746], [2.186, 10.313, 12.626], [9.724, 3.932, 11.273], [4.598, 0.019, 7.724], [3.506, 0.895, 5.423], [0.924, 6.164, 7.098], [7.426, 4.479, 6.48], [9.435, 8.549, 8.796], [0.992, 5.005, 14.572], [7.389, 9.952, 12.142], [1.912, 10.171, 7.028], [0.801, 6.593, 8.667], [9.848, 1.529, 6.431], [1.537, 7.376, 13.34], [9.427, 3.116, 12.707], [3.828, 8.836, 5.862], [6.487, 1.728, 11.131], [4.62, 3.964, 6.536], [1.197, 2.734, 15.994], [4.925, 6.195, 9.956], [10.293, 7.408, 9.657], [3.237, 8.404, 8.381], [5.517, 3.259, 13.16], [8.498, 3.788, 13.795], [2.942, 3.376, 14.018], [3.537, 0.074, 11.861], [7.57, 10.186, 7.68], [0.483, 2.83, 13.294], [2.565, 8.672, 6.907], [8.888, 1.616, 12.254], [9.697, 3.078, 6.837], [6.206, 9.029, 12.806], [5.978, 7.61, 11.951], [4.51, 3.579, 14.468], [2.15, 1.126, 6.306], [9.974, 0.565, 7.744], [9.91, 5.659, 6.714], [6.497, 2.114, 7.067], [4.768, 4.687, 9.501], [7.138, 0.727, 6.496], [7.819, 0.787, 11.339], [8.919, 4.444, 7.185], [8.658, 4.427, 8.804], [4.135, 9.626, 9.009], [8.621, 4.893, 10.375], [5.305, 8.793, 9.78], [1.398, 3.442, 14.574], [6.092, 4.233, 8.682], [3.374, 7.744, 11.394], [2.488, 2.455, 7.202], [8.942, 10.105, 8.562], [6.124, 3.7, 7.138], [1.508, 7.546, 6.424], [8.492, 1.073, 5.651], [7.274, 4.818, 11.172], [8.581, 0.326, 9.987], [9.234, 6.416, 10.353], [3.309, 4.565, 8.668], [6.03, 0.002, 5.55], [0.724, 1.404, 5.574], [4.572, 3.684, 10.747], [3.579, 2.801, 22.759], [5.329, 3.918, 23.04], [0.082, 5.328, 22.558], [5.322, 5.289, 24.509], [1.933, 9.31, 20.922], [8.463, 0.858, 17.905], [7.118, 3.617, 19.957], [7.082, 1.335, 24.15], [7.08, 0.078, 22.568], [0.219, 8.624, 18.406], [1.828, 0.039, 24.522], [7.673, 7.185, 19.264], [7.076, 8.052, 22.751], [3.626, 5.582, 19.451], [3.025, 0.673, 17.773], [8.356, 2.512, 16.805], [4.833, 1.843, 17.624], [3.537, 3.688, 20.051], [1.432, 2.217, 18.039], [0.19, 8.357, 20.346], [3.567, 5.329, 22.558], [9.891, 8.53, 16.653], [8.832, 3.917, 23.043], [8.826, 5.292, 24.51], [8.58, 9.991, 16.317], [5.107, 9.308, 20.944], [8.834, 0.039, 24.52], [5.329, 0.04, 24.523], [5.326, 9.17, 23.05], [3.796, 7.342, 20.329], [3.576, 0.077, 22.566], [6.349, 0.701, 16.936], [0.081, 2.802, 22.761], [3.572, 6.58, 24.144], [1.83, 3.919, 23.047], [0.157, 5.067, 20.409], [0.081, 0.079, 22.562], [0.075, 8.053, 22.754], [5.333, 2.482, 24.569], [1.822, 7.732, 24.573], [7.711, 1.605, 19.708], [3.473, 8.651, 18.883], [5.361, 3.749, 20.94], [3.58, 1.332, 24.15], [1.467, 6.778, 20.431], [9.424, 6.71, 20.15], [7.711, 5.163, 18.795], [1.832, 2.482, 24.577], [5.327, 7.729, 24.572], [2.461, 1.8, 19.928], [5.806, 3.345, 18.399], [7.074, 6.582, 24.139], [0.367, 3.965, 18.635], [7.072, 5.328, 22.554], [6.836, 10.362, 20.439], [8.827, 9.17, 23.046], [0.081, 1.331, 24.15], [0.893, 9.586, 15.647], [1.827, 4.08, 20.975], [3.388, 10.488, 19.987], [7.083, 2.803, 22.756], [8.822, 7.732, 24.57], [8.936, 3.987, 20.901], [3.244, 3.348, 18.006], [1.825, 9.17, 23.047], [3.575, 8.053, 22.759], [4.896, 2.495, 15.605], [10.379, 1.005, 18.249], [1.826, 5.29, 24.52], [8.83, 2.482, 24.576], [8.722, 9.17, 20.891], [0.075, 6.584, 24.143], [7.247, 1.711, 15.01], [2.927, 9.22, 16.431], [2.289, 6.872, 15.939], [6.875, 5.632, 13.368], [5.776, 7.054, 19.788], [4.934, 5.056, 14.882], [6.441, 8.889, 16.588], [0.313, 9.682, 13.478], [4.812, 9.839, 12.581], [8.26, 7.384, 17.332], [4.033, 5.522, 17.114], [9.231, 4.613, 17.057], [1.759, 3.472, 11.046], [7.404, 9.464, 18.772], [5.159, 0.891, 19.514], [6.629, 8.547, 14.247]]}, "structure_after_r2SCAN": {"cell_angstrom": [10.5, 10.5, 30.0], "elements": "O Si O O O Si Si Si Si O O Si O O O O Si O O O O O O Si O Si O O O O O Si O O O O Si O O Si O O Si O Si Si O O O Si Si Si Si O Si Si O Si O O O Si Si O O O O O O O O O O Hf O O O Hf Hf Hf O O O Hf O O O O Hf Hf Hf Hf O Hf Hf O O O O O Hf Hf O O O Hf Hf Hf O O O O O O O Hf O O O O O O O Hf O O Hf Hf Hf O O Hf O O O O Hf O O O O O O Hf Pb Pb O Sr O O Pb Pb O O Sr Pb Pb O O O", "tags": "1001110111111100000110001101011101111010101110000101000111010000011100012222111221212111111121221122212122212222111211122112121221112211221122121111111111111111", "positions_angstrom": [[4.084, 1.665, 12.011], [4.524, 10.298, 6.086], [1.972, 4.996, 6.632], [3.469, 10.476, 10.204], [1.937, 5.586, 11.382], [5.314, 2.647, 11.687], [3.104, 3.962, 7.203], [1.168, 6.763, 14.731], [4.902, 7.581, 10.709], [0.818, 7.995, 10.801], [10.149, 7.24, 15.057], [1.947, 7.136, 11.685], [2.257, 10.416, 12.616], [9.718, 3.97, 11.193], [4.598, 0.019, 7.724], [3.506, 0.895, 5.423], [0.924, 6.164, 7.098], [7.426, 4.479, 6.48], [9.435, 8.549, 8.796], [0.99, 5.167, 14.491], [7.417, 10.008, 12.073], [1.912, 10.171, 7.028], [0.801, 6.593, 8.667], [9.848, 1.529, 6.431], [1.537, 7.48, 13.24], [9.443, 3.195, 12.633], [3.828, 8.836, 5.862], [6.58, 1.836, 11.079], [4.62, 3.964, 6.536], [1.248, 2.863, 15.784], [4.926, 6.222, 9.89], [10.306, 7.422, 9.652], [3.237, 8.404, 8.381], [5.552, 3.477, 13.053], [8.523, 3.884, 13.705], [2.915, 3.641, 13.693], [3.618, 0.118, 11.861], [7.57, 10.186, 7.68], [0.507, 2.964, 13.173], [2.565, 8.672, 6.907], [8.95, 1.663, 12.221], [9.697, 3.078, 6.837], [6.277, 9.031, 12.725], [6.059, 7.63, 11.846], [4.456, 3.819, 14.28], [2.15, 1.126, 6.306], [9.974, 0.565, 7.744], [9.91, 5.659, 6.714], [6.497, 2.114, 7.067], [4.768, 4.708, 9.482], [7.138, 0.727, 6.496], [7.871, 0.852, 11.31], [8.919, 4.444, 7.185], [8.658, 4.427, 8.804], [4.135, 9.626, 9.009], [8.61, 4.933, 10.362], [5.335, 8.803, 9.719], [1.424, 3.626, 14.409], [6.092, 4.233, 8.682], [3.42, 7.774, 11.348], [2.488, 2.455, 7.202], [8.942, 10.105, 8.562], [6.124, 3.7, 7.138], [1.508, 7.546, 6.424], [8.492, 1.073, 5.651], [7.254, 4.883, 11.142], [8.625, 0.368, 9.963], [9.242, 6.45, 10.35], [3.309, 4.565, 8.668], [6.03, 0.002, 5.55], [0.724, 1.404, 5.574], [4.554, 3.678, 10.69], [3.267, 3.246, 22.397], [5.017, 4.363, 22.678], [-0.23, 5.773, 22.196], [5.01, 5.734, 24.147], [1.619, 9.707, 20.558], [8.352, 1.068, 17.68], [6.87, 3.874, 19.619], [6.77, 1.78, 23.788], [6.767, 0.523, 22.206], [-0.208, 8.986, 18.058], [1.516, 0.483, 24.16], [7.344, 7.411, 18.814], [6.764, 8.497, 22.389], [3.261, 5.917, 19.215], [2.818, 1.018, 17.596], [8.256, 2.671, 16.523], [4.638, 2.176, 17.394], [3.211, 4.037, 19.878], [1.244, 2.56, 17.845], [-0.167, 8.8, 20.022], [3.255, 5.774, 22.196], [9.593, 8.761, 16.287], [8.52, 4.361, 22.681], [8.513, 5.736, 24.148], [8.352, 10.302, 16.007], [4.811, 9.618, 20.562], [8.522, 0.484, 24.158], [5.017, 0.484, 24.161], [5.014, 9.614, 22.688], [3.33, 7.701, 19.986], [3.264, 0.522, 22.204], [6.134, 0.967, 16.736], [-0.231, 3.246, 22.399], [3.26, 7.025, 23.782], [1.517, 4.364, 22.685], [-0.182, 5.486, 20.04], [-0.232, 0.524, 22.2], [-0.237, 8.498, 22.392], [5.021, 2.926, 24.207], [1.509, 8.177, 24.211], [7.486, 1.887, 19.381], [3.094, 9.004, 18.526], [5.112, 4.148, 20.562], [3.268, 1.777, 23.788], [1.153, 7.207, 20.056], [9.072, 7.152, 19.869], [7.527, 5.432, 18.442], [1.52, 2.926, 24.215], [5.015, 8.174, 24.21], [2.16, 2.164, 19.73], [5.733, 3.7, 17.946], [6.762, 7.027, 23.777], [0.095, 4.331, 18.265], [6.76, 5.772, 22.192], [6.572, 10.676, 20.113], [8.515, 9.614, 22.684], [-0.231, 1.775, 23.788], [0.623, 9.763, 15.317], [1.443, 4.488, 20.634], [3.12, 10.862, 19.681], [6.771, 3.248, 22.394], [8.51, 8.176, 24.208], [8.642, 4.376, 20.547], [3.11, 3.67, 17.855], [1.513, 9.614, 22.685], [3.262, 8.497, 22.398], [4.667, 2.672, 15.374], [10.238, 1.304, 18.054], [1.514, 5.734, 24.158], [8.518, 2.927, 24.214], [8.484, 9.706, 20.57], [-0.237, 7.028, 23.781], [7.127, 1.779, 14.832], [2.694, 9.505, 16.201], [2.279, 7.118, 15.822], [6.967, 5.782, 13.388], [5.404, 7.365, 19.09], [4.904, 5.275, 14.731], [6.137, 9.172, 16.369], [0.274, 9.757, 13.15], [4.86, 9.809, 12.55], [7.915, 7.628, 16.895], [4.273, 5.83, 17.076], [8.992, 4.832, 16.672], [1.863, 3.484, 11.107], [7.164, 9.698, 18.464], [4.909, 1.329, 19.313], [6.741, 8.498, 14.133]]}, "run_times": ["melt and quench of 2 cells with the learned potential PET-MAD, 64 runs (160 atoms): 2,044 to 4,398 s each on 4 vCPUs (AMD EPYC, Intel Xeon).", "r²SCAN relaxation, 128 runs (160 atoms): 132 to 1,260 s each on 16 vCPUs (AMD EPYC, Intel Xeon).", "HSE06 single point, 4 runs (160 atoms): 402 to 963 s each on 16 vCPUs (AMD EPYC, Intel Xeon)."]}